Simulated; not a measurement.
{"title": "Hydrogen abstraction by a radical, on α-cristobalite SiO₂(101) with 4.9 single silanols per nm²: first AlMe₂(OiPr) monomer binds at O–H and loses Me as CH₄; and in this step the radical H takes a hydrogen from the grafted group's Me", "sort": "hydrogen abstraction by a radical", "process": "Steps of this sort occur in a plasma's half-cycle of atomic layer deposition. These molecules and this surface are one of many combinations that were calculated for comparison, and need not be a working process.", "equation": "O–AlMe(OiPr)* + H → O–Al(OiPr)(CH₂)* + H₂", "notation": "A star marks what is bound to the surface. The atoms before a grafted atom count the surface's hydrogens that its ligands have taken, and it may be bonded to more. Me is methyl and OiPr is isopropoxo.", "surface": "α-cristobalite SiO₂(101) with 4.9 single silanols per nm², carrying the product of O–H* + AlMe₂(OiPr) → O–AlMe(OiPr)* + CH₄. Its Al atom is bonded to one O and one OH of the face's own", "molecules": ["AlMe₂(OiPr), isopropoxodimethylaluminium (DMAI)", "H, hydrogen atom"], "series": [{"series": "on several surfaces: first AlMe₂(OiPr) monomer binds at X–H and loses Me as CH₄; and in this step the radical H takes a hydrogen from the grafted group's Me", "what_changes": "the surface", "here": "α-cristobalite SiO₂(101) with 4.9 single silanols per nm²"}, {"series": "on α-cristobalite SiO₂(101) with 4.9 single silanols per nm²: first a precursor of Al binds at O–H and loses Me as CH₄; and in this step the radical H takes a hydrogen from the grafted group's Me", "what_changes": "the rest of the precursor", "here": "AlMe₂(OiPr) monomer"}, {"series": "on α-cristobalite SiO₂(101) with 4.9 single silanols per nm²: first AlMe₂(OiPr) monomer binds at O–H and loses Me as CH₄; and in this step the radical H takes a hydrogen from the grafted group's L", "what_changes": "which ligand L reacts", "here": "Me"}, {"series": "on α-cristobalite SiO₂(101) with 4.9 single silanols per nm²: first AlMe₂(OiPr) monomer binds at O–H and loses Me as CH₄; and in this step the radical R takes a hydrogen from the grafted group's Me", "what_changes": "the radical R", "here": "H"}], "method": {"slab": "The slab was cut from the bulk crystal, with two sheets of tetrahedra. Its lowest layers are held at the bulk's places, and their cut bonds are capped with H. Its top was annealed with the learned potential PET-MAD-S 1.6, and r²SCAN+rVV10 then chose among several forms. The cell has r²SCAN+rVV10's own lattice constants. For this record DFT relaxed all but the 40 held atoms of the slab's 127 (AlSi₃₂C₄H₂₅O₆₅), in a periodic cell of 12.86 by 12.86 Å at 99° (1.63 nm²) that is 25 Å high.", "dft": "Plane-wave PAW DFT in our DFT code, with a cutoff of 540 eV (around which the plane waves fade out), the Γ point alone, Gaussian smearing of 0.01 eV and a dipole correction. Each gas is one molecule in a box, at the same cutoff. Structures were converged on r²SCAN+rVV10's own forces, to 0.03 eV/Å unless a doubt says otherwise, by our optimiser, in which a learned potential only chooses the next point. Each energy is then a single point with a search for lower electronic states, magnetic ones included. The values in HSE06-D3(BJ), rev-vdW-DF2, RPBE and ωB97M-V are such single points on r²SCAN+rVV10's structures, and not those methods' own minima or saddles. RPBE has no dispersion term, so can put a state that dispersion binds, as it does a large adsorbed molecule, far too high.", "search": "The radical was set down by rule at the 2 most open sites, and the path was sought in DFT from there, with no wider search. Each saddle has a negative curvature in DFT, and was followed down on both sides. Another path, or another reaction altogether, may exist.", "zero_point_terms": "They are harmonic, from the vibrations of 6 atoms at and around the reacting bonds, with all the others held. Each is for r²SCAN+rVV10's own states, and needn't suit a method whose value is between others.", "warnings": "The optimiser's points go through the program's interface for dynamics, which can warn of a trajectory's energy whenever the search jumps to an unrelated structure. A real change of electronic state at a given structure shows against its single point, and is then listed as a doubt."}, "known_errors": ["This sort of step hasn't been checked against measurements. Where 17 of our saddles' energies from the gas were set against experiments, mostly for small molecules on silicon and metals, r²SCAN+rVV10 was off by 0.38 eV on average (70% of their mean size), and too low in 16. On the same structures the error was 0.30 eV (55%) in rev-vdW-DF2, 0.28 eV (51%) in RPBE.", "On our structures, mostly of non-metals, VASP's single points repeated 133 of r²SCAN+rVV10's barriers to 0.008 eV on average (1% of their mean size), and 159 reaction energies to 0.012 eV (1%). A finer k-mesh moved such values by under 0.01 eV on average (under 1%), and by 0.17 eV at most.", "Energies are electronic ones, extrapolated to no smearing, with no zero-point, thermal or entropy terms and no spin–orbit coupling. They hold for this slab and coverage, and the slab's size wasn't varied for this case."], "reacting_bonds": {"site_and_mechanism": "from a CH₃ bonded to one Al", "bonds_to_form": ["H128–H116"], "bonds_to_break": ["C113–H116"]}, "outcome": "One saddle was found on the path.", "values": [{"quantity": "barrier", "definition": "The energy of the saddle less that of the path's start. That minimum lies above the reactants apart in ωB97M-V, so there the rise from the gas is larger.", "eV": {"r²SCAN+rVV10": 0.17, "HSE06-D3(BJ)": 0.27, "rev-vdW-DF2": 0.11, "RPBE": 0.15, "ωB97M-V": 0.33}, "agreement": "The slab's 4 methods with dispersion span 0.22 eV, or 129% of r²SCAN+rVV10's value.", "zero_point_term_to_add_eV": {"r²SCAN+rVV10": -0.07}}, {"quantity": "saddle's energy from the gas", "definition": "The energy of the saddle less that of the reactants apart. It's negative where the saddle lies below the gas's level.", "eV": {"r²SCAN+rVV10": 0.07, "HSE06-D3(BJ)": 0.24, "rev-vdW-DF2": 0.02, "RPBE": 0.23, "ωB97M-V": 0.39}, "agreement": "The slab's 4 methods with dispersion agree on the sign, and span 0.37 eV. RPBE, without dispersion, has the same sign as r²SCAN+rVV10.", "zero_point_term_to_add_eV": {"r²SCAN+rVV10": -0.03}}, {"quantity": "reverse barrier", "definition": "The energy of the saddle less that of the path's end.", "eV": {"r²SCAN+rVV10": 0.37, "HSE06-D3(BJ)": 0.36, "rev-vdW-DF2": 0.31, "RPBE": 0.39, "ωB97M-V": 0.54}, "agreement": "The slab's 4 methods with dispersion span 0.23 eV, or 62% of r²SCAN+rVV10's value.", "zero_point_term_to_add_eV": {"r²SCAN+rVV10": -0.04}}, {"quantity": "largest rise", "definition": "Each method's own largest rise from one state to a later one, between the reactants and the products, among the states that it calculated. In r²SCAN+rVV10 it's from the path's start to the saddle.", "eV": {"r²SCAN+rVV10": 0.17, "HSE06-D3(BJ)": 0.27, "rev-vdW-DF2": 0.11, "RPBE": 0.23, "ωB97M-V": 0.39}, "agreement": "The slab's 4 methods with dispersion span 0.28 eV, or 165% of r²SCAN+rVV10's value.", "zero_point_term_to_add_eV": {"r²SCAN+rVV10": -0.07}}, {"quantity": "adsorption energy", "definition": "The energy of the path's start less that of the reactants apart. It's negative where the gas binds, before it reacts. That state is only where the aimed path led, and no other place was searched.", "eV": {"r²SCAN+rVV10": -0.09, "HSE06-D3(BJ)": -0.03, "rev-vdW-DF2": -0.08, "RPBE": 0.08, "ωB97M-V": 0.06}, "agreement": "The slab's 4 methods with dispersion disagree on the sign, and span 0.15 eV. RPBE, without dispersion, has the opposite sign to r²SCAN+rVV10.", "zero_point_term_to_add_eV": {"r²SCAN+rVV10": 0.04}}, {"quantity": "reaction energy", "definition": "The energy of the products apart less that of the reactants apart. It's negative where the step releases energy. The surface after was relaxed from this path's end, and may not be in its lowest form.", "eV": {"r²SCAN+rVV10": -0.21, "HSE06-D3(BJ)": -0.01, "rev-vdW-DF2": -0.21, "RPBE": -0.17, "ωB97M-V": -0.06}, "agreement": "The slab's 4 methods with dispersion agree on the sign, and span 0.20 eV, or 95% of r²SCAN+rVV10's value. RPBE, without dispersion, has the same sign as r²SCAN+rVV10.", "zero_point_term_to_add_eV": {"r²SCAN+rVV10": -0.08}}, {"quantity": "reaction energy before anything leaves", "definition": "The energy of the path's end less that of the reactants apart.", "eV": {"r²SCAN+rVV10": -0.3, "HSE06-D3(BJ)": -0.12, "rev-vdW-DF2": -0.29, "RPBE": -0.15, "ωB97M-V": -0.15}, "agreement": "The slab's 4 methods with dispersion agree on the sign, and span 0.18 eV, or 60% of r²SCAN+rVV10's value. RPBE, without dispersion, has the same sign as r²SCAN+rVV10.", "zero_point_term_to_add_eV": {"r²SCAN+rVV10": 0.01}}, {"quantity": "desorption energy of what leaves", "definition": "The energy of the products apart less that of the path's end. It includes the surface's relaxation afterwards, and no barrier to it was searched for.", "eV": {"r²SCAN+rVV10": 0.09, "HSE06-D3(BJ)": 0.11, "rev-vdW-DF2": 0.08, "RPBE": -0.02, "ωB97M-V": 0.1}, "agreement": "The slab's 4 methods with dispersion agree on the sign, and span 0.03 eV.", "zero_point_term_to_add_eV": {"r²SCAN+rVV10": -0.09}}], "rate_constants": {"about": "log₁₀ of rates in s⁻¹ over one saddle at one site, by harmonic transition-state theory. Each takes its method's energies, and r²SCAN+rVV10's quantum vibrations of the atoms that the zero-point terms cover, with those under 50 cm⁻¹ raised to that. The spread is that of the methods with dispersion. It isn't the whole error, since tunnelling, other paths, anharmonic motion and the other atoms' entropy are left out. None is given where a barrier is too low for the theory, or from a molecule that the method binds by under 3kT. They haven't been checked against measurements, and aren't rates of growth or etching.", "tables": [{"of": "From the gas over the saddle. It's for a free site and an ideal gas at 1 Torr, and holds while adsorbed molecules mostly desorb again. None is given where they would mostly fill the site.", "rates": [{"celsius": 100, "log10_per_second": {"r²SCAN+rVV10": 4.4, "HSE06-D3(BJ)": 2.2, "rev-vdW-DF2": 5.1, "RPBE": 2.3, "ωB97M-V": 0.1}, "spread_in_decades": 5.0}, {"celsius": 200, "log10_per_second": {"r²SCAN+rVV10": 4.5, "HSE06-D3(BJ)": 2.7, "rev-vdW-DF2": 5.0, "RPBE": 2.8, "ωB97M-V": 1.1}, "spread_in_decades": 3.9}, {"celsius": 300, "log10_per_second": {"r²SCAN+rVV10": 4.5, "HSE06-D3(BJ)": 3.0, "rev-vdW-DF2": 4.9, "RPBE": 3.1, "ωB97M-V": 1.7}, "spread_in_decades": 3.2}, {"celsius": 400, "log10_per_second": {"r²SCAN+rVV10": 4.5, "HSE06-D3(BJ)": 3.3, "rev-vdW-DF2": 4.9, "RPBE": 3.3, "ωB97M-V": 2.1}, "spread_in_decades": 2.8}]}]}, "notes": ["A separate search over sites and conformers found no product of this equation alone that lies more than 0.05 eV below this path's."], "states": {"about": "All of these are r²SCAN+rVV10's, unless a key names another method. An atom's number is its place in the cell, and a bonded neighbour is any atom within about 1.3 times the sum of the covalent radii, which at a saddle can be a mere contact. Energies count from the surface before the step, with any arriving gas far away. An imaginary wavenumber is from DFT's curvature along a direction that the optimiser's model gave, so its size is a lower limit. Stiff vibrations are the harmonic ones above 1300 cm⁻¹, of the atoms around the reacting bonds alone. Atoms' moments are Hirshfeld's. A slab's gap and edges are those of the whole thin slab at its k-points, surface states and underside included, so they aren't the material's own. Where a molecule has no bound empty level, its LUMO is a state of its box. The dipole is the whole cell's, and is positive where its positive end is on top.", "in_order": [{"state": "the surface before the step", "is": "a minimum", "lengths_Å": {"C113–H116": 1.09}, "stiff_vibrations_per_cm": [1451, 1454, 3014, 3077, 3087], "bonded_neighbours_Å": {"C113": "H115 1.09, H116 1.09, H114 1.09, Al112 1.94", "H116": "C113 1.09"}, "bader_charges_e": {"C113": -0.74, "H116": -0.02}, "gap_eV": {"r²SCAN+rVV10": 5.28, "HSE06-D3(BJ)": 6.23}, "band_edges_from_the_vacuum_eV": {"r²SCAN+rVV10": {"highest_filled": -6.73, "lowest_empty": -1.45}, "HSE06-D3(BJ)": {"highest_filled": -7.49, "lowest_empty": -1.26}}, "dipole_e_Å": 0.06}, {"state": "the arriving gas", "is": "an atom of H", "bonded_neighbours_Å": {"H128": "none"}, "bader_charges_e": {"H128": 0.0}, "moments_muB": {"molecule": 1.0, "H128": 1.0}}, {"state": "the path's start", "is": "a minimum", "energy_eV": -0.09, "lengths_Å": {"H128–H116": 3.22, "C113–H116": 1.09}, "stiff_vibrations_per_cm": [1449, 1452, 3010, 3074, 3083], "bonded_neighbours_Å": {"C113": "H115 1.09, H116 1.09, H114 1.09, Al112 1.94", "H116": "C113 1.09", "H128": "none"}, "bader_charges_e": {"C113": -0.74, "H116": -0.02, "H128": 0.02}, "moments_muB": {"cell": 1.0, "H128": 0.83}, "gap_eV": {"r²SCAN+rVV10": 2.99, "HSE06-D3(BJ)": 4.84}, "dipole_e_Å": 0.09}, {"state": "the saddle", "is": "a saddle", "energy_eV": 0.07, "lengths_Å": {"H128–H116": 0.95, "C113–H116": 1.34}, "angles_deg": {"C113–H116–H128": 178}, "imaginary_wavenumber_per_cm": 916, "stiff_vibrations_per_cm": [1377, 1574, 3070, 3139], "bonded_neighbours_Å": {"C113": "H115 1.09, H114 1.09, H116 1.34, Al112 1.95", "H116": "H128 0.95, C113 1.34", "H128": "H116 0.95"}, "bader_charges_e": {"C113": -0.78, "H116": 0.08, "H128": -0.12}, "moments_muB": {"cell": 1.0, "C113": 0.41, "H128": 0.34}, "gap_eV": {"r²SCAN+rVV10": 2.38, "HSE06-D3(BJ)": 3.09}, "dipole_e_Å": 0.14}, {"state": "the path's end", "is": "a minimum", "energy_eV": -0.3, "lengths_Å": {"H128–H116": 0.75, "C113–H116": 2.85}, "stiff_vibrations_per_cm": [1387, 3085, 3158, 4322], "bonded_neighbours_Å": {"C113": "H115 1.09, H114 1.09, Al112 1.93", "H116": "H128 0.75", "H128": "H116 0.75"}, "bader_charges_e": {"C113": -0.81, "H116": 0.0, "H128": 0.0}, "moments_muB": {"cell": 1.0, "C113": 0.75}, "gap_eV": {"r²SCAN+rVV10": 3.17, "HSE06-D3(BJ)": 3.89}, "dipole_e_Å": 0.12}, {"state": "the surface after the step", "is": "a minimum", "stiff_vibrations_per_cm": [1388, 3090, 3163], "bonded_neighbours_Å": {"C113": "H115 1.09, H114 1.09, Al112 1.93"}, "bader_charges_e": {"C113": -0.81}, "moments_muB": {"cell": 1.0, "C113": 0.76}, "gap_eV": {"r²SCAN+rVV10": 3.19, "HSE06-D3(BJ)": 3.89}, "band_edges_from_the_vacuum_eV": {"r²SCAN+rVV10": {"highest_filled": -5.84, "lowest_empty": -2.65}, "HSE06-D3(BJ)": {"highest_filled": -6.34, "lowest_empty": -2.45}}, "dipole_e_Å": 0.06}, {"state": "the leaving gas", "is": "a molecule of H₂", "lengths_Å": {"H128–H116": 0.74}, "stiff_vibrations_per_cm": [4433], "bonded_neighbours_Å": {"H116": "H128 0.74", "H128": "H116 0.74"}, "bader_charges_e": {"H116": 0.0, "H128": 0.0}, "homo_lumo_gap_eV": {"r²SCAN+rVV10": 10.91, "HSE06-D3(BJ)": 11.49}}]}, "structures": {"about": "Positions in Å of the reacting groups and the atoms that hold them, with the vacuum along +z. The slab is periodic in its plane, so two bonded atoms may be printed a cell apart. The minima and saddles are r²SCAN+rVV10's.", "the path's start": "Al112 2.82 11.66 15.03; C113 3.19 10.38 16.43; H114 3.42 9.39 16.02; H115 2.33 10.24 17.09; H116 4.03 10.66 17.07; H128 6.68 10.18 15.30", "the saddle": "Al112 2.84 11.67 15.00; C113 3.26 10.39 16.41; H114 2.94 9.36 16.31; H115 3.24 10.68 17.47; H116 4.58 10.24 16.23; H128 5.50 10.10 16.09", "the path's end": "Al112 2.82 11.67 15.02; C113 3.18 10.42 16.45; H114 3.18 9.34 16.32; H115 3.35 10.69 17.49; H116 5.98 10.04 16.06; H128 6.64 10.10 15.71"}, "run_times": ["search for the lowest product with the learned potential PET-MAD and D3(BJ), 2 runs (128 to 132 atoms): 426 to 746 s each on 16 vCPUs (AMD EPYC).", "first guesses at the step's saddles with the learned potential PET-MAD and D3(BJ) (132 atoms): 565 s on 16 vCPUs (AMD EPYC).", "relaxations with a learned potential, and not DFT (127 atoms): 65 s on one shared H100.", "checks of the proposed structures with the learned potential PET-MAD and D3(BJ) (132 atoms): 47 s on 8 vCPUs (Intel Xeon).", "r²SCAN+rVV10 relaxation in our DFT code, with the learned potential PET-MAD choosing the steps, 11 runs (112 to 127 atoms): 32 to 688 s each on 16 vCPUs (AMD EPYC, Intel Xeon).", "r²SCAN+rVV10 single point in our DFT code, with a search for lower electronic states, 14 runs (112 to 128 atoms): 43 to 368 s each on 16 vCPUs (AMD EPYC, Intel Xeon).", "r²SCAN+rVV10 relaxation of a molecule in our DFT code, with the learned potential PET-MAD choosing the steps, 3 runs (1 to 20 atoms): 27 to 50 s each on 8 vCPUs (AMD EPYC, Intel Xeon).", "r²SCAN+rVV10 single point of a molecule in our DFT code, with a search for lower electronic states, 3 runs (1 to 20 atoms): 27 to 52 s each on 8 vCPUs (AMD EPYC, Intel Xeon).", "r²SCAN+rVV10 search for saddles and their ends in our DFT code, with the learned potential PET-MAD choosing the steps (128 atoms): 2,003 s on 16 vCPUs (Intel Xeon 6975P-C).", "rev-vdW-DF2 single point of a molecule in our DFT code, with a search for lower electronic states, 2 runs (1 to 2 atoms): 17 to 62 s each on 8 vCPUs (AMD EPYC, Intel Xeon).", "RPBE single point of a molecule in our DFT code, with a search for lower electronic states, 2 runs (1 to 2 atoms): 10 to 87 s each on 8 vCPUs (AMD EPYC, Intel Xeon).", "HSE06-D3(BJ) single point of a molecule in our DFT code, with a search for lower electronic states, 2 runs (1 to 2 atoms): 9 to 141 s each on 8 vCPUs (AMD EPYC, Intel Xeon).", "ωB97M-V single point of a molecule in our DFT code, with a search for lower electronic states, 2 runs (1 to 2 atoms): 31 to 276 s each on 8 vCPUs (AMD EPYC, Intel Xeon).", "rev-vdW-DF2 single point in our DFT code, with a search for lower electronic states (127 atoms): 57 s on 16 vCPUs (AMD EPYC).", "RPBE single point in our DFT code, with a search for lower electronic states (127 atoms): 51 s on 16 vCPUs (AMD EPYC).", "HSE06-D3(BJ) single point in our DFT code, with a search for lower electronic states (127 atoms): 27 s on one H200.", "ωB97M-V single point in our DFT code, with a search for lower electronic states (127 atoms): 551 s on 16 vCPUs (AMD EPYC).", "rev-vdW-DF2 single points on 4 structures in our DFT code, with a search for lower electronic states (128 atoms): 270 s on 16 vCPUs (AMD EPYC).", "RPBE single points on 4 structures in our DFT code, with a search for lower electronic states (128 atoms): 585 s on 16 vCPUs (Intel Xeon).", "HSE06-D3(BJ) single points on 4 structures in our DFT code, with a search for lower electronic states (128 atoms): 1,053 s on 16 vCPUs (Intel Xeon).", "ωB97M-V single points on 4 structures in our DFT code, with a search for lower electronic states (128 atoms): 3,668 s on 16 vCPUs (Intel Xeon).", "r²SCAN+rVV10 force constants by finite differences in our DFT code, 5 runs (126 to 128 atoms): 410 to 835 s each on 16 vCPUs (AMD EPYC, Intel Xeon).", "r²SCAN+rVV10 force constants by finite differences in our DFT code, 2 runs (1 to 2 atoms): 34 to 239 s each on 8 vCPUs (AMD EPYC, Intel Xeon)."]}